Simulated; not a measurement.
{"formula": "C16H15NO4S", "space_group": "P-1", "property": "refractive index and optical absorption", "method": {"name": "r²SCAN+rVV10 by independent particles, moved to HSE06's gap, without excitons, local fields, phonons or spin–orbit coupling", "program": "dft", "known_error": "In our tests on three crystals of molecules or rare-gas atoms the refractive index was 6 to 9% too high, partly because their relaxed cells are denser than the measured ones."}, "notes": ["Local fields, which are strong in a molecule or a molecular ion, would lower the index most along its bonds, and can halve the birefringence, though they hardly changed a carbonate's.", "The onsets rest on HSE06's gap, which is too narrow in such crystals, and leave out excitons, which lower a real edge and so take back much of that error, or reverse it. In our two tests, that gap lay 0.3 and 0.4 eV above the measured edge of absorption.", "Coordinates of k are in the reciprocal axes of the conventional cell.", "The remaining notes are on the crystal's structure and ground state.", "In a crystal of molecules, the gap in r²SCAN+rVV10 was typically 35 to 45% narrower than by G₀W₀ in our tests."], "values": {"refractive_index_at_long_wavelengths": 1.79, "electronic_permittivity": 3.21, "refractive_index_at_589_nm": 1.84, "refractive_index_at_589_nm_by_polarisation": {"at 31° from c": 1.64, "at 27° from a": 1.9, "at 35° from b": 1.96}, "birefringence_at_long_wavelengths": 0.284, "birefringence_at_589_nm": 0.322, "abbe_number": 21, "onset_of_direct_absorption_at_1_per_μm_eV": 4.02, "onset_above_band_gap_eV": 0.05, "onset_of_direct_absorption_at_10_per_μm_eV": 4.4, "direct_absorption_at_589_nm_per_μm": 0, "efficiency_of_an_ideal_solar_cell_0.5_μm_thick_by_direct_absorption_percent": 0.0}, "structure": {"cell": {"a": 7.637, "b": 8.492, "c": 11.044, "alpha": 84.12, "beta": 81.85, "gamma": 81.21}, "sites": [["C", "2i", 0.0163, 0.4003, 0.2017], ["C", "2i", 0.0105, 0.8913, 0.3479], ["C", "2i", 0.0292, 0.5551, 0.1509], ["C", "2i", 0.0367, 0.7635, 0.4365], ["C", "2i", 0.1203, 0.3472, 0.8866], ["C", "2i", 0.1499, 0.9197, 0.2563], ["C", "2i", 0.1456, 0.6595, 0.7844], ["C", "2i", 0.2036, 0.6681, 0.4342], ["C", "2i", 0.2235, 0.061, 0.9018], ["C", "2i", 0.2616, 0.1838, 0.4644], ["C", "2i", 0.2815, 0.4104, 0.8781], ["C", "2i", 0.2933, 0.5658, 0.8269], ["C", "2i", 0.3162, 0.825, 0.2521], ["C", "2i", 0.3413, 0.6995, 0.3436], ["C", "2i", 0.3789, 0.0858, 0.8012], ["C", "2i", 0.4622, 0.86, 0.1517], ["H", "2i", -0.0125, 0.163, 0.9826], ["H", "2i", 0.1167, 0.0318, 0.6503], ["H", "2i", 0.134, 0.3263, 0.2303], ["H", "2i", 0.1547, 0.6029, 0.1419], ["H", "2i", 0.1292, 0.0184, 0.1867], ["H", "2i", 0.1575, 0.7796, 0.7441], ["H", "2i", 0.2204, 0.5695, 0.504], ["H", "2i", 0.2544, 0.0596, 0.4503], ["H", "2i", 0.3256, 0.188, 0.5464], ["H", "2i", 0.3289, 0.177, 0.7322], ["H", "2i", 0.3404, 0.2363, 0.3852], ["H", "2i", 0.4182, 0.6134, 0.8232], ["H", "2i", 0.4081, 0.954, 0.0868], ["H", "2i", 0.4699, 0.6244, 0.3434], ["H", "2i", 0.4778, 0.8644, 0.8075], ["O", "2i", 0.0899, 0.2778, 0.4724], ["O", "2i", 0.2048, 0.9245, 0.9469], ["O", "2i", 0.3977, 0.2366, 0.071], ["O", "2i", 0.4349, 0.9439, 0.7437], ["N", "2i", 0.1055, 0.1893, 0.933], ["S", "2i", 0.4703, 0.3087, 0.9469]], "relaxed_in": "r²SCAN+rVV10", "starting_structure": "a measured one from the Crystallography Open Database"}, "ground_state": {"method": "r²SCAN+rVV10", "program": "dft", "energy_above_hull_meV_per_atom": 233, "magnetic_order": "none"}, "notes_on_the_results": {"notes": ["Every transition is moved up by 0.81 eV, which makes the least direct gap 3.98 eV, as in HSE06. That is also its band gap.", "The transition across r²SCAN+rVV10's least direct gap, at the zone-boundary point k = (0.5, 0.5, 0.5), is forbidden or nearly so: its Kane energy 2|p|²/m is under 0.01 eV. The first transition at that point whose mean Kane energy is 1 eV or more lies 0.46 eV higher.", "Some polarisation reaches 1 per μm at 3.99 eV, and at 4.65 eV all of them do, a spread of 0.66 eV. The first polarisation lies at 47° from a and the last at 7° from c, 55° apart.", "Up to 11 eV, the mean ε₂, smoothed by 0.1 eV, has peaks of 5.6 at 5.4 eV, 3.1 at 6.2 eV and 1.6 at 7.1 eV.", "The remaining notes are on the crystal's structure and ground state.", "Its volume ends 5% smaller than in the measured structure from which it began. The calculation leaves out thermal and zero-point expansion."]}, "run_times": {"this_property": ["HSE06 single point with band energies (74 atoms, 12 k-points, bands at 7 k-points): 72 s on 32 vCPUs (Intel Xeon).", "r²SCAN+rVV10 single point with independent-particle optics (74 atoms, 30 k-points, 287 bands, k·p interpolation between the k-points): 99 s on 16 vCPUs (Intel Xeon).", "r²SCAN+rVV10 single point with independent-particle optics (74 atoms, 30 k-points, 1 k-point for the optics, 102 empty bands): 60 s on 16 vCPUs (Intel Xeon).", "Together these used 81 vCPU-minutes."]}}